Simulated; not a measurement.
{"formula": "Ba3AsI2", "space_group": "C2/m", "property": "plasma frequency and Fermi velocity", "method": {"name": "r²SCAN+rVV10", "program": "The DFT code and BoltzTraP2 26.3.1", "known_error": "In our tests on 28 metals, its plasma frequencies missed the measured ones by 13% in the median and were mostly too high, most of all in the magnets Fe and FeSn, at 1.7 and 2.6 times the measured."}, "notes": ["BoltzTraP2 interpolated the bands from 950 irreducible k-points. The sums over the Fermi surface are at 300 K, without spin–orbit coupling. The plasma frequency is Drude's, unscreened. All electrons are taken to have one mean free path λ, which isn't calculated. Correlations that make electrons heavier are left out."], "structure": {"cell": {"a": 8.41, "b": 14.501, "c": 8.515, "beta": 109.04}, "sites": [["Ba", "4i", 0.2851, 0, 0.783], ["Ba", "8j", 0.2464, 0.321, 0.7767], ["As", "4g", 0, 0.3322, 0], ["I", "2a", 0, 0, 0], ["I", "2d", 0, 0.5, 0.5], ["I", "4h", 0, 0.157, 0.5]], "relaxed_in": "r²SCAN+rVV10", "starting_structure": "a calculated one from the Alexandria database"}, "values": {"plasma_frequency_eV": 2.83, "rms_fermi_velocity_1e5_m_per_s": 5.63, "resistivity_times_mean_free_path_1e-16_ohm_m2": 35.5, "lowest_plasma_frequency_eV": 2.61, "highest_plasma_frequency_eV": 2.98, "resistivity_times_mean_free_path_along_best_axis_1e-16_ohm_m2": 32.1, "resistivity_times_mean_free_path_along_worst_axis_1e-16_ohm_m2": 40.7}, "ground_state": {"method": "r²SCAN+rVV10", "program": "dft", "energy_above_hull_meV_per_atom": 0, "magnetic_order": "none"}, "notes_on_the_results": {"notes": ["The plasma frequency is 2.98 eV along b, 2.88 at 9° from a and 2.61 at 9° from the normal to the ab plane, with a root mean square of 2.83. On their own k-mesh, these sums have 0.39 states per eV and atom at the Fermi level.", "The resistivity times λ is 32.1 × 10⁻¹⁶ Ω m² along b, 34.6 at 4° from a and 40.7 at 4° from the normal to the ab plane, with a harmonic mean of 35.5."]}, "run_times": {"this_property": ["r²SCAN+rVV10 single point with band energies, 7 runs (12 atoms, 96 k-points): from 16 s (bands at 55 k-points) to 79 s (bands at 950 k-points) on 16 vCPUs (Intel Xeon), summing to 6.9 min.", "BoltzTraP2, band interpolation and Boltzmann transport, 4 runs (12 atoms, 5 bands): from 3 s (55 irreducible k-points) to 6 s (950 irreducible k-points) on 4 vCPUs (Intel Xeon), summing to 15 s.", "Together these used 1.8 vCPU-hours."]}}